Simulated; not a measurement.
{"formula": "Na4Rh3TcS8", "space_group": "R-3m", "property": "relaxed structure and formation energy", "method": {"name": "r²SCAN", "program": "dft", "known_error": "On compounds other than oxides and halides in our tests, it missed measured formation enthalpies by 0.06 eV per atom and volumes by 1.6% on average. Its competing phases and elements may have used any of our builds. Put on one zero, their energies agreed within 0.13 meV per atom in nine of ten, but about one magnetic run in fifty ended in another state."}, "notes": ["A learned potential took the relaxation's first steps, and DFT finished it. No distortion of lower symmetry was looked for, except any that an order of spins or orbitals brings, so the crystal may be unstable against one.", "The hull is built from a list of measured and predicted phases of these elements, in the same method. Most of those were relaxed by a learned potential and then loosely by DFT, which in a few left the potential's cell as it was.", "In our tests the cohesive energies of 22 transition metals missed by 0.4 eV per atom on average, and a compound carries its elements' errors in proportion.", "The density takes Tc's mass number as 98.", "The states at the Fermi level are averaged over about 0.1 eV.", "A label such as Na1 counts that element's sites, in the structure's order.", "The formation energy is relative to bcc Na, fcc Rh, hcp Tc and orthorhombic S₈.", "Our list of phases has no other structure of this formula, so none was compared.", "Technetium has no stable isotope, so this crystal is radioactive.", "r²SCAN can give a metal moments that are too large, or that the real one lacks, and can choose the wrong order."], "caution": "Some of these results are doubtful; see the notes after them.", "values": {"formation_energy_eV_per_atom": -0.894, "energy_above_hull_meV_per_atom": 54, "cohesive_energy_eV_per_atom": 4.05, "band_gap_eV": 0.0, "states_at_fermi_level_per_eV_per_atom": 0.13, "unenhanced_sommerfeld_coefficient_mJ_per_K2_per_mol_of_atoms": 0.3, "density_g_per_cm3": 4.4, "volume_Å3_per_atom": 17.82, "magnetic_order": "antiferromagnetic", "kind_of_order_is_decided_in_this_method": false, "net_moment_μB_per_formula_unit": 0.0, "dimensions_of_bonding": 3, "is_polar": false, "nearest_neighbours_Å": {"Rh–S": 2.41, "Tc–S": 2.44, "Na–S": 2.82}, "neighbours": {"Na1": "6 S at 2.82 Å [NaS₆ octahedron, angles 79 to 101°]", "Na2": "6 S at 2.85 Å [NaS₆ octahedron, angles 79 to 101°]", "Rh": "6 S at 2.41 Å [RhS₆ octahedron, angles 83 to 97°]", "Tc": "6 S at 2.44 Å [TcS₆ octahedron, angles 83 to 97°]", "S1": "3 Rh at 2.41 Å and 3 Na at 2.85 Å", "S2": "2 Rh at 2.41 Å, 1 Tc at 2.44 Å and 3 Na (1 at 2.82 and 2 at 2.85 Å)"}, "shortest_distances_of_other_pairs_Å": {"Na–Na": 3.62, "Rh–Rh": 3.62, "Rh–Tc": 3.62, "Na–Rh": 3.77, "Na–Tc": 3.77}, "lowest_mixture_of_other_formulas": [{"formula": "NaRhS2", "space_group": "P-3m1", "share_of_atoms": 0.737, "formation_energy_eV_per_atom": -0.941, "structure_is_from": "Alexandria"}, {"formula": "Na2Tc3S6", "space_group": "C2/c", "share_of_atoms": 0.217, "formation_energy_eV_per_atom": -0.934, "structure_is_by_analogy": true}, {"formula": "Na2S", "space_group": "Fm-3m", "share_of_atoms": 0.04, "formation_energy_eV_per_atom": -1.274, "structure_is_from": "the Materials Project"}, {"formula": "TcRh", "space_group": "Pmma", "share_of_atoms": 0.007, "formation_energy_eV_per_atom": -0.203, "structure_is_from": "Alexandria"}], "energy_above_that_mixture_meV_per_atom": 54}, "structure": {"cell": {"a": 7.245, "c": 18.811}, "sites": [["Na", "3a", 0, 0, 0], ["Na", "9e", 0.5, 0, 0], ["Rh", "9d", 0.5, 0, 0.5], ["Tc", "3b", 0, 0, 0.5], ["S", "6c", 0, 0, 0.2306], ["S", "18h", 0.1647, 0.8353, 0.102]], "relaxed_in": "r²SCAN", "before_relaxation": {"source": "a calculated one from the Alexandria database", "space_group": "R-3m", "cell": {"a": 7.314, "c": 18.823}, "sites": [["Na", "3a", 0, 0, 0], ["Na", "9e", 0.5, 0, 0], ["Rh", "9d", 0.5, 0, 0.5], ["Tc", "3b", 0, 0, 0.5], ["S", "6c", 0, 0, 0.2297], ["S", "18h", 0.1652, 0.8348, 0.1028]]}}, "notes_on_the_results": {"notes": ["Through its 6 S, Na1 shares edges with 6 Na and 6 Rh, and corners with 6 Tc. Through its 6 S, Na2 shares edges with 6 Na, 4 Rh and 2 Tc, and corners with 6 Rh. Through its 6 S, Rh shares edges with 6 Na, 4 Rh and 2 Tc, and corners with 6 Na. Through its 6 S, Tc shares edges with 6 Na and 6 Rh, and corners with 6 Na.", "The magnetic order is undecided, since the lowest states are too close to rank with confidence.", "The Tc ions lie on a symmetry axis and, by a rough count from the net moment, may have their d level partly filled. Uniform strains that split it led to no clearly lower state, but no run started from a Jahn–Teller distortion that alternates from ion to ion. So r²SCAN could have missed a gap that needs such a distortion, or an order of the orbitals or charges.", "Its Fermi level lies about 0.4 eV above a gap of about 0.5 eV, with 2 electrons between them for every 32 atoms."]}, "run_times": {"relaxation_and_ground_state": ["The learned potential PET-MAD, first guess at the structure, which DFT may not use (16 atoms): 10 s on 4 vCPUs (AMD EPYC).", "r²SCAN single point, 3 runs (16 atoms): from 17 s (196 k-points, light settings) to 28 s (50 k-points, spin-polarised) on 4 vCPUs (Intel Xeon), summing to 62 s.", "r²SCAN single point, 15 runs (spin-polarised): from 9 s (16 atoms, 4×4×4 k-mesh, light settings) to 3.1 min (32 atoms, 108 k-points, light settings) on 16 vCPUs (Intel Xeon), summing to 11 min.", "r²SCAN relaxation, 5 runs (spin-polarised): from 29 s (16 atoms, 5×5×5 k-mesh, 6 steps) to 2.6 min (32 atoms, 405 k-points, 4 steps) on 16 vCPUs (Intel Xeon), summing to 7.9 min.", "r²SCAN single point with band energies (32 atoms, 400 k-points, bands at 50 k-points, spin-polarised): 3.5 min on 16 vCPUs (Intel Xeon).", "Together these used 6.0 vCPU-hours."]}}